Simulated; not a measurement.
{"formula": "As2O5", "space_group": "P2_12_12_1", "property": "point defect", "of": {"defect": "As vacancy", "site": ["As", "4a", 0.1221, 0.6528, 0.902]}, "method": {"name": "HSE06 supercell at one k-point, with the atoms held where r²SCAN left them after a search in PBEsol, and corrected for its size", "program": "VASP 6.6.1, with our DFT code for the band gap and the permittivities, and pydefect 0.10.1 for the correction"}, "notes": ["Only the nearest neighbours are listed, so longer bonds may be left out.", "The remaining notes are on the crystal's structure and ground state.", "The gap in r²SCAN is typically 20 to 30% too narrow, by our tests."], "caution": "Some of these results are doubtful; see the notes after them.", "values": {"host_band_gap_eV": 3.77, "stable_charges": null, "transition_levels": [{"charges": "+3/+1", "above_valence_band_eV": null, "below_conduction_band_eV": null}, {"charges": "+1/0", "above_valence_band_eV": 1.97, "below_conduction_band_eV": 1.79}, {"charges": "0/-1", "above_valence_band_eV": 2.38, "below_conduction_band_eV": 1.39}, {"charges": "-1/-3", "above_valence_band_eV": 3.08, "below_conduction_band_eV": 0.68}, {"charges": "-3/-4", "above_valence_band_eV": 3.61, "below_conduction_band_eV": 0.16}]}, "structure": {"cell": {"a": 4.643, "b": 8.49, "c": 8.692}, "sites": [["As", "4a", 0.1156, 0.0326, 0.284], ["As", "4a", 0.1221, 0.6528, 0.902], ["O", "4a", 0.0492, 0.0049, 0.4748], ["O", "4a", 0.0965, 0.3161, 0.5408], ["O", "4a", 0.1392, 0.1088, 0.7538], ["O", "4a", 0.1755, 0.52, 0.3306], ["O", "4a", 0.2109, 0.2233, 0.2525]], "relaxed_in": "r²SCAN", "starting_structure": "a measured one from the Crystallography Open Database"}, "ground_state": {"method": "r²SCAN", "program": "our DFT code", "energy_above_hull_meV_per_atom": 0, "magnetic_order": "none"}, "notes_on_the_results": {"notes": ["Charges from +3 to −5 were calculated, in a supercell of 84 atoms whose images lie 9.7 Å apart. There, at one mean-value k-point, away from Γ, VASP relaxed 84 defect structures with PBEsol, and then, with r²SCAN, the best at each charge that the defect held. A relaxation stops, often at its first step in the second functional, once it is predicted to gain under 4 meV more in the first or 8 meV in the second, and that gain is counted. One that runs out of steps may have up to 50 meV left. The size correction (after Kumagai and Oba) uses a static permittivity of 7.9 to 10.5 by axis. Of two sites it is on the one that is lowest at a charge of −5, by 1.43 eV in PBEsol. Its other charges were started only there, and on another site its levels may differ.", "VASP then ran HSE06 on nine of the defect's structures and on the perfect cell, with the atoms held. Those are the states that were stable in r²SCAN or might become so, and the hybrid hasn't tested any other charge. The valence-band top is the perfect cell's highest level, moved by r²SCAN's step from its k-point to the true top, and the gap of 3.8 eV is HSE06's by our DFT code.", "The study in r²SCAN has these doubts. At a charge of +3, but for the move of the valence-band top to HSE06's, holes are bound hardly more deeply than in the perfect crystal, if at all, and may lie on the host. So that charge isn't counted. The closed shell at a charge of −5 didn't come out stable, but may be, since in r²SCAN the size correction and the valence-band top's move to HSE06's come to over two thirds of its level's height. Whether a charge more positive than +1 is stable isn't known, since that turns on an energy that this method can't give. The hybrid ran only on its structures, so a level beside a charge of +3 isn't settled here either.", "As the Fermi level rises through the gap, the defect's charge seems to go from +3 to +1, then 0, then −1, then −3, then −4. (+3/+1) isn't settled, and came out 1.25 eV above the valence-band top and 2.52 eV below the conduction-band bottom. It takes more than one electron at once (negative U), and there the charge +2 lies 0.30 eV higher. (+1/0) lies 1.97 eV above the valence-band top and 1.79 eV below the conduction-band bottom. (0/−1) lies 2.38 eV above the valence-band top and 1.39 eV below the conduction-band bottom. (−1/−3) lies 3.08 eV above the valence-band top and 0.68 eV below the conduction-band bottom. It takes more than one electron at once (negative U), and there the charge −2 lies 0.39 eV higher. (−3/−4) lies 3.61 eV above the valence-band top and 0.16 eV below the conduction-band bottom.", "Counting from the valence-band top, the study from r²SCAN's energies, in the same gap, has (+3/+1) at 1.24 eV; (+1/0) at 1.79 eV; (0/−1) at 2.42 eV; (−1/−3) at 2.98 eV; (−3/−4) at 3.40 eV. Not all of that study's levels are settled.", "At a charge of −4, with one unpaired electron and 95% of the atoms' spin on two O, its 6 nearest O (at first 1.79 to 1.86 Å away) move by up to 0.7 Å outwards and 0.1 Å inwards. At a charge of −3, one O atom nearby moves 2.5 Å, into the empty site, and then has 2 O at 1.41 to 1.46 Å. At a charge of −1, its 6 nearest O (at first 1.79 to 1.86 Å away) move by up to 0.1 Å outwards and 0.2 Å inwards, and 4 atoms have between them formed 2 O–O bonds of 1.43 Å. At a charge of 0, with one unpaired electron and 95% of the atoms' spin on two O, its 6 nearest O (at first 1.79 to 1.86 Å away) move about 0.1 Å inwards, and 4 atoms have between them formed 2 O–O bonds of 1.43 Å. At a charge of +1, its 6 nearest O (at first 1.79 to 1.86 Å away) move about 0.1 Å inwards, and 6 atoms have between them formed 3 O–O bonds of 1.44 Å.", "At a charge of −3, HSE06 leaves a force of 1.1 eV/Å, net of any in the perfect cell, on an atom, so that state might gain up to some tenths of an eV by relaxing.", "At a charge of +1 at least one starting structure didn't settle, or rearranged the whole cell, and is left out. At a charge of −3 or above, the vacancy's holes can bond the anions around it in many ways. So further starting structures brought those anions together, or moved one towards the empty site. The most promising new structures, if any, were also relaxed in r²SCAN, and count where it finds them clearly lower. A still lower one isn't ruled out. That near the conduction-band bottom, and at so high a charge, (−3/−4) may not lie in the gap at all, given the error of the correction for the cell's size.", "HSE06 often makes so wide a gap too narrow, by a few tenths of an eV or, in the widest, by over 2 eV, so levels may lie further from one edge or both than is given, and one just inside the true gap may be missed."], "on_the_method": {"known_error": "This sort of defect wasn't checked systematically, but donors' levels deeper than 0.1 eV were 0.3 eV from measured ones on average, and anion vacancies' 0.5 eV."}}, "run_times": {"this_property": ["Our DFT code, r²SCAN single point (28 atoms, 45 k-points): 20 s on 4 vCPUs (Intel Xeon).", "Our DFT code, HSE06 single point (28 atoms, 45 k-points): 86 s on 16 vCPUs (AMD EPYC).", "Our DFT code, r²SCAN single point with band energies (28 atoms, 72 k-points, bands at 4 k-points): 37 s on 4 vCPUs (Intel Xeon).", "Our DFT code, r²SCAN DFPT Γ-point phonons, permittivity and Born charges with their ground state (28 atoms, 54 k-points, further k-points of its own for the field's response): 2.8 min on 16 vCPUs (AMD EPYC).", "pydefect, finite-size charge corrections, 103 runs: 2 to 5 s each on 4 vCPUs, summing to 4.6 min.", "Its runs, timed or not, include those on the perfect crystal, and the semilocal search for the defect's structures."]}}